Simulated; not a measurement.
{"step": "dmap* + H2O2* → Hdmap* + OOH*", "abbreviations": {"Hdmap": "1-dimethylamino-2-propanol, C5H13NO", "dmap": "1-dimethylamino-2-propoxide, C5H12NO"}, "face": "Ni(111)", "about": "Part of a network of reactions for the thermal atomic layer deposition of Ni on itself. The slab was cut from the crystal at rev-vdW-DF2's lattice (a = 3.497 Å), and is 6.1 Å thick, with its lowest 50% of atoms held. It's a magnet in rev-vdW-DF2, with up to 0.7 μB on an atom, and the learned potentials that proposed its structures take no spin. In rev-vdW-DF2's tests of this slab with Cl, CO and an adatom, a finer k-mesh than the energies' moved an energy of adsorption by up to 0.01 eV (0.8%), a wider cell (where the site was the same) by 0.007 eV (0.4%), and more held layers by 0.01 eV (0.6%), where the percentages are of those energies' mean size. r²SCAN+rVV10 makes the clean slab a stronger magnet than rev-vdW-DF2 does (0.81 μB an atom against 0.65), and can stand apart on it: counted from CH₄ and H₂, it puts a C atom 0.48 eV higher, against at most 0.13 on the pure metals without spin.", "method": "Plane-wave PAW DFT in our DFT code. rev-vdW-DF2 made the structures and vibrations, from starts that learned potentials proposed, and r²SCAN+rVV10, optB88-vdW and RPBE are single points on those structures. optB88-vdW is close kin to rev-vdW-DF2, so their agreement shows little, and RPBE has no dispersion, so it binds large fragments too weakly. A star marks what is adsorbed. Each fragment is alone in its cell on a clean face, where a film that grows is crowded and rough. Energies are electronic, with no zero-point energy unless they say so. The slab is Ni64, with its lowest 32 atoms held, in a cell of 0.85 nm² by 25 Å, with a dipole correction. Its k-mesh is 2×2 shifted for structures and 3×3 shifted for energies, which are extrapolated from a Gaussian smearing of 0.2 eV. Each energy had a search for lower electronic states. rev-vdW-DF2's also tested for a magnet, and the other methods have spin only where it found one. Wavenumbers are with the slab held still, so by the reduced mass the stretch of a bond to one of its atoms is too low, by up to about half where that atom is much the lighter. Reactants and products are each at their lowest found, and apart, from runs that aren't among those timed here. Atoms count as bonded within 1.22 times the sum of their covalent radii plus 0.1 Å, and hollows of different stacking aren't told apart.", "search": "The learned potential PET-MAD began 36 scans and 80 guesses with the bonds half made, and refined the lowest, which it also tried at 24 other places. Another learned potential climbed from 32 copies of the lowest tops. DFT tried 4 of the lowest paths, and a lower one may exist. Moves between sites and conformers are taken to be faster than the step. One calculator jumped between all these structures, which is the likely cause of any warning on its trajectory's energy.", "known_errors": ["Against 15 barriers of small molecules on Ru, Rh, Ir and NiAl, derived from measurements (three are those of functionals that match molecular beams, one of them RPBE), the mean absolute error was 0.41 eV (46% of the mean size) in rev-vdW-DF2, 0.50 (55%) in r²SCAN+rVV10, 0.35 (39%) in optB88-vdW and 0.16 (18%) in RPBE. On average rev-vdW-DF2 put the 7 from the gas 0.56 eV (77%) too low, the 5 splittings on the surface 0.29 eV (31%) too low and the 3 recombinations 0.28 eV (22%) too high. In rev-vdW-DF2, 29 differences between them of over 0.2 eV (0.87 on average) were 58% off, and 86% had the right sign. So rev-vdW-DF2 missed our pass mark (0.2 eV and 25%, with differences under 50% off and 85% right in sign). RPBE met it. Trends between faces are barely tested. No measured case had a halogen, a precursor or a large ligand, or was on Mo or a silicide.", "A random 162 steps were searched again on PET-MAD alone, about three times as hard and from another seed. In rev-vdW-DF2 its top was over 0.1 eV lower (about 14% of a typical barrier) in 24, and that much higher in 11. Only 10 of the lower ones were converged saddles that lead to the products, and those were at most 0.5 eV lower.", "As a test of the program alone, VASP made r²SCAN+rVV10 single points on the same structures for 1099 steps of smaller fragments without spin. Its barriers differed from our DFT code's by a mean 0.004 eV (0.6% of their mean size), and by at most 0.03."], "outcome": "In DFT a rough band between a minimum of the reactants and one of the products showed no saddle above both, so the top is the highest minimum on it.", "top_above_the_reactants_eV": {"rev-vdW-DF2": 0.24, "r²SCAN+rVV10": 0.3, "optB88-vdW": 0.21, "RPBE": 0.39, "range": "0.18 eV, 63% of their mean size (0.09 eV without RPBE)"}, "rates": {"about": "By transition-state theory, at kT/h over the highest in free energy of the top and the two sides, with no tunnelling, diffusion or count of equivalent paths. Where two fragments meet, a constant is per site, and is to be multiplied by both coverages. The adsorbate's atoms vibrate harmonically on a rigid slab, with imaginary modes and those under 50 cm⁻¹ raised to that, which understates the entropy of what is loosely bound.", "°C": [200, 300, 400], "forward": {"rev-vdW-DF2_zero_point_change_to_the_top_eV": -0.02, "rev-vdW-DF2_prefactor_over_the_top_at_300_°C_per_s": "4.0e+12", "log10_rate_constant_per_s": {"rev-vdW-DF2": [10.2, 10.7, 11.0], "r²SCAN+rVV10": [9.5, 10.1, 10.5], "optB88-vdW": [10.5, 10.9, 11.2], "RPBE": [8.5, 9.3, 9.9], "range": [2.0, 1.6, 1.3], "range_without_RPBE": [1.0, 0.8, 0.7]}}}, "in_rev-vdW-DF2": {"apart": {"dmap*": "O to 3 Ni; N to 1 Ni", "H2O2*": "O to 1 Ni", "Hdmap*": "N to 1 Ni"}, "along_the_path": {"before": {"eV_against_the_top_on_the_structures_mesh": 0.0, "parting_O22–H23_Å": 1.0, "forming_O7–H23_Å": 1.92, "bonded": "O to 2 Ni; N to 1 Ni; O to 1 Ni"}, "top": {"eV_against_the_top_on_the_structures_mesh": 0.0, "parting_O22–H23_Å": 1.0, "forming_O7–H23_Å": 1.92, "bonded": "O to 2 Ni; N to 1 Ni; O to 1 Ni"}, "after": {"eV_against_the_top_on_the_structures_mesh": -2.94, "parting_O22–H23_Å": 1.64, "forming_O7–H23_Å": 1.01, "bonded": "O to 1 Ni; N to 1 Ni; O to 2 Ni; O to 3 Ni"}}, "at_the_top": {"bonds_to_the_slab_Å": {"O7–Ni(s)": [1.99, 2.0], "N11–Ni(s)": [2.11], "O22–Ni(s)": [2.02]}, "own_bonds_Å": {"C1–C5": 1.53, "C5–O7": 1.44, "C5–C8": 1.53, "C8–N11": 1.5, "N11–C12": 1.49, "N11–C16": 1.48, "O20–O22": 1.53}, "bader_charge_e": -0.58, "bader_charges_e": {"C1": 0.0, "C5": 0.49, "O7": -1.05, "C8": 0.26, "N11": -0.91, "C12": 0.28, "C16": 0.28, "O20": -0.59, "O22": -0.64}, "work_function_eV": {"clean": 5.33, "with_it": 3.98}, "d_band_centre_of_the_bonded_atoms_when_clean_eV": -1.46, "moment_of_the_cell_μB": {"clean": 41.45, "with_it": 41.46}, "largest_move_of_a_slab_atom_Å": 0.23, "wavenumbers_cm-1": "46 53 74 81 120 154 168 173 196 205 212 218 226 249 281 312 332 338 353 367 451 490 495 521 537 748 799 819 885 909 975 999 1026 1059 1074 1114 1142 1154 1209 1227 1258 1277 1301 1323 1352 1367 1377 1389 1408 1417 1421 1435 1436 1444 1456 2805 2876 2882 2883 2897 2925 2971 2980 2998 3014 3028 3035 3163 3276", "structure_Å": "C1 0.00 0.00 3.53; H2 -0.54 -0.94 3.71; H3 -0.62 0.63 2.87; H4 0.12 0.51 4.50; C5 1.36 -0.24 2.88; H6 1.96 -0.91 3.53; O7 1.19 -0.96 1.65; C8 2.06 1.11 2.79; H9 1.46 1.80 2.16; H10 2.03 1.52 3.82; N11 3.48 1.20 2.32; C12 3.99 2.50 2.82; H13 5.01 2.68 2.44; H14 4.01 2.50 3.93; H15 3.33 3.31 2.48; C16 4.30 0.13 2.94; H17 4.20 0.15 4.04; H18 5.36 0.31 2.67; H19 4.01 -0.85 2.55; O20 -1.95 -2.61 2.97; H21 -2.60 -2.33 2.26; O22 -0.80 -3.01 2.05; H23 -0.17 -2.23 2.13; Ni(s) 2.43 -0.88 0.09; Ni(s) -0.03 -0.76 0.07; Ni(s) 3.66 1.27 0.22; Ni(s) -1.24 -3.00 0.07"}}, "notes": ["OOH* has no energy, as it relaxed to OH* + O*.", "Past the top further bonds part, to give Hdmap* + OH* + O*, so the path doesn't end at the equation's products, and any backward rate follows only from detailed balance."], "run_times": ["a search for a fragment's poses with the learned potential PET-MAD (83 atoms): 732 s on 16 vCPUs (AMD EPYC).", "a search for a step's saddles with the learned potential PET-MAD (87 atoms): 6,133 s on 16 vCPUs (AMD EPYC).", "rev-vdW-DF2 search for a saddle and its ends in our DFT code, with the learned potential PET-MAD choosing the steps, 2 runs (87 atoms): 354 to 4,683 s each on 16 vCPUs (AMD EPYC).", "rev-vdW-DF2 relaxation of a slab in our DFT code (64 atoms): 78 s on 16 vCPUs (AMD EPYC).", "rev-vdW-DF2 single point on a slab in our DFT code, with a search for lower electronic states, 3 runs (64 to 87 atoms): 123 to 267 s each on 16 vCPUs (AMD EPYC).", "r²SCAN+rVV10 single point on a slab in our DFT code, with a search for lower electronic states, 2 runs (64 to 87 atoms): 859 to 892 s each on 16 vCPUs (AMD EPYC, Intel Xeon).", "optB88-vdW single point on a slab in our DFT code, with a search for lower electronic states, 2 runs (64 to 87 atoms): 380 to 463 s each on 16 vCPUs (Intel Xeon).", "RPBE single point on a slab in our DFT code, with a search for lower electronic states, 2 runs (64 to 87 atoms): 187 to 578 s each on 16 vCPUs (Intel Xeon).", "searches for saddles and their ends with a learned potential, and not DFT (87 atoms): 26 s on one shared H100.", "rev-vdW-DF2 force constants of an adsorbate by finite differences in our DFT code, 4 runs (87 atoms): 1,008 to 3,140 s each on 16 vCPUs (AMD EPYC, Intel Xeon)."]}